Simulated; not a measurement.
{"formula": "Ti2VPd", "space_group": "P4/mmm", "property": "plasma frequency and Fermi velocity", "method": {"name": "r²SCAN", "program": "The DFT code and BoltzTraP2 26.3.1", "known_error": "In our tests on 28 metals, its plasma frequencies missed the measured ones by 13% in the median and were mostly too high, most of all in the magnets Fe and FeSn, at 1.7 and 2.6 times the measured."}, "notes": ["BoltzTraP2 interpolated the bands from 968 irreducible k-points. The sums over the Fermi surface are at 300 K, without spin–orbit coupling. The plasma frequency is Drude's, unscreened. All electrons are taken to have one mean free path λ, which isn't calculated. Correlations that make electrons heavier are left out.", "These are the figures of the magnetic order that is given, and can change much with that order.", "The remaining notes are on the crystal's structure and ground state.", "A non-collinear magnetic order, of which none was calculated, may be lower.", "r²SCAN can give a metal moments that are too large, or that the real one lacks, and can choose the wrong order."], "caution": "The crystal's structure or ground state is in some doubt; see the notes after the results.", "structure": {"cell": {"a": 3.129, "c": 6.278}, "sites": [["Ti", "2g", 0, 0, 0.2406], ["V", "1c", 0.5, 0.5, 0], ["Pd", "1d", 0.5, 0.5, 0.5]], "relaxed_in": "r²SCAN", "starting_structure": "a calculated one from the Open Quantum Materials Database"}, "values": {"plasma_frequency_eV": 2.93, "rms_fermi_velocity_1e5_m_per_s": 2.44, "resistivity_times_mean_free_path_1e-16_ohm_m2": 15.7, "lowest_plasma_frequency_eV": 2.35, "highest_plasma_frequency_eV": 3.18, "resistivity_times_mean_free_path_along_best_axis_1e-16_ohm_m2": 14.0, "resistivity_times_mean_free_path_along_worst_axis_1e-16_ohm_m2": 20.6}, "ground_state": {"method": "r²SCAN", "program": "dft", "energy_above_hull_meV_per_atom": 0, "magnetic_order": "antiferromagnetic"}, "notes_on_the_results": {"notes": ["The plasma frequency is 3.18 eV in the ab plane and 2.35 along c, with a root mean square of 2.93. On their own k-mesh, these sums have 0.85 states per eV and atom at the Fermi level.", "The resistivity times λ is 14.0 × 10⁻¹⁶ Ω m² in the ab plane and 20.6 along c, with a harmonic mean of 15.7.", "The remaining notes are on the crystal's structure and ground state.", "In its magnetic order, a distortion strains the crystal by up to 0.2% and shifts atoms by up to 0.04 Å, which is averaged out in the structure that is given."]}, "run_times": {"this_property": ["r²SCAN single point with band energies, 9 runs (16 atoms, 864 k-points, spin-polarised): from 98 s (bands at 322 k-points) to 2.8 min (bands at 320 k-points) on 16 vCPUs (AMD EPYC), summing to 20 min.", "BoltzTraP2, band interpolation and Boltzmann transport, 4 runs (16 atoms, 24 bands): from 6 s (69 irreducible k-points) to 16 s (968 irreducible k-points) on 4 vCPUs (AMD EPYC), summing to 36 s.", "Together these used 5.3 vCPU-hours."]}}